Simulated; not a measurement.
{"formula": "NiIr3", "space_group": "Imm2", "property": "orbital make-up of the electronic states", "method": {"name": "r²SCAN, with Löwdin's projections of the states", "program": "our DFT code", "known_error": "In our tests on 61 crystals, our DFT code and VASP agreed within 0.05 eV on a centre and 1 point on a share nine times in ten, but another choice of orbitals often changes a share by 10 to 60% of itself, and typically moves a centre by 0.1 eV, or by 0.3 for an early metal's d and 0.7 for a metal's p."}, "notes": ["Our DFT code projects the states on free atoms' orbitals, made orthogonal by Löwdin's method, and our own script averages over energy, so counts and shares are approximate.", "A shell's centre is the mean energy of the middle 80% of its filled states, over all its element's atoms, and its marks are the means around their 10% and 90% points. Its count includes its share of the bonds, so a formally empty shell has one too.", "Energies are from the Fermi level, and states are counted down to −12 eV. A shell may have gaps between its marks, so its centre is a mean and needn't be a level. Weight in a distant band can pull a mark far out, and the centre too.", "Densities of states are of both spins, and are converged to about 5%, except beside narrow peaks and in dips. Those at the Fermi level are averaged over about 0.1 eV, so beside a steep edge they take in its tail.", "The rest of the states lies in shells that aren't named, such as most elements' outer s, or in no orbital, as between the atoms. Most metals' empty p shells aren't projected on, so their neighbours' counts and shares take in part of that weight.", "These states are calculated without spin–orbit coupling, which would split Ir 5d.", "The remaining notes are on the crystal's structure and ground state.", "r²SCAN can give a metal moments that are too large, or that the real one lacks, and can choose the wrong order."], "structure": {"cell": {"a": 2.709, "b": 8.592, "c": 4.656}, "sites": [["Ni", "2a", 0, 0, 0], ["Ir", "2b", 0, 0.5, -0.0002], ["Ir", "4d", 0, 0.2506, 0.6671]], "relaxed_in": "r²SCAN", "starting_structure": "a calculated one from the Alexandria database"}, "values": {"filled_shells": {"Ni 3d": {"electrons_per_atom": 8.7, "centre_eV": -2.28, "lower_mark_eV": -4.5, "upper_mark_eV": -0.6}, "Ir 5d": {"electrons_per_atom": 7.9, "centre_eV": -3.92, "lower_mark_eV": -6.8, "upper_mark_eV": -0.9}}, "states_at_the_fermi_level_per_eV_per_atom": 0.86, "mean_states_per_eV_per_atom_in_ranges_from_the_fermi_level": {"−1.5 to 0 eV": 1.13, "−0.3 to 0 eV": 0.98, "0 to 0.3 eV": 0.89, "0 to 1.5 eV": 0.95}, "shares_at_the_fermi_level_percent": {"Ir 5d": 63, "Ni 3d": 31, "the rest": 6}, "states_at_the_fermi_level_per_eV_per_atom_of_its_element": {"Ni 3d": 1.07, "Ir 5d": 0.72}}, "ground_state": {"method": "r²SCAN", "program": "our DFT code", "energy_above_hull_meV_per_atom": 50, "magnetic_order": "ferromagnetic"}, "notes_on_the_results": {"notes": ["Within 1.5 eV of the Fermi level the density of states, per eV and atom and averaged over about 0.1 eV, is highest (1.32) at −0.45 eV. Within 1.5 eV of the Fermi level it is lowest (0.47) at the upper end of that range.", "The remaining notes are on the crystal's structure and ground state.", "Another structure of this formula, one from the Materials Project in space group I4/mmm, lies 31 meV per atom below the crystal."]}, "run_times": {"this_property": ["Our DFT code, r²SCAN single point with density of states (4 atoms, 14×14×14 k-mesh, 25×25×25 k-mesh for the density of states, spin-polarised): 3.3 min on 16 vCPUs (Intel Xeon)."]}}